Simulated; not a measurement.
{"material": "GaS on InSe", "family": "stacked monolayers of unlike semiconductors", "design": {"first": "InSe", "second": "GaS"}, "what": "The band offsets of one monolayer on another. The barrier for an electron is the second sheet's conduction edge less the first's, and for a hole the first's valence edge less the second's. Where a sheet's two faces are of different elements, the one named last faces the other sheet. A polar sheet's free structure may be given either way up. No sheet's stability was tested. Structures are Cartesian, in Å.", "method": "Each free sheet is relaxed in r²SCAN+rVV10 within its structure type, after a rough relaxation in PBEsol. Its band edges against the vacuum are HSE06's, with r²SCAN's shift by spin–orbit coupling. A slightly strained common cell, relaxed in r²SCAN+rVV10, adds the dipole that joining makes. It stands for a twisted or incommensurate stack, on which the spacing and binding depend. The sheets' mixing of states and screening of each other are left out, as are excitons, and an alloy is one ordered cell. All is in VASP, without spin polarisation.", "check_against_measurements": {"summary": "No barrier for electrons was scored against a measurement in this family. Five between dichalcogenides of Mo, W or Pt were missed by 0.07 eV on average (Baranowski 2017, Li 2021, Catanzaro 2023, Zhao 2024, Zhang 2025). The one that was found for another sheet, from MoS₂ into BN, is converted from two measurements for holes that disagree (Xing 2020, Huberich 2026), and the calculation is 1.3 eV under their mean. The barrier for holes failed its check, mostly through doubtful measurements that it missed by up to 2.8 eV, as from WSe₂ into SnS₂ (Zribi 2019). It was 0.4 to 0.5 eV too small into BN from three dichalcogenides (Ulstrup 2019, Sushko 2020, Magorrian 2022), and 0.4 too large from MoSe₂ into PbI₂ (Xiao 2020). From WS₂ into GaS it is 0.97 eV, against 0.58 for stoichiometric GaS and 0.92 for a sulphur-poor film (Lu 2021). The least change below is a guess from those misses. No binding energy was checked.", "properties": {"barrier for electrons": {"bar": "unchecked", "least_change_taken_as_resolved": "0.6 eV"}}, "failed": {"barrier for holes": "an error in a change of 1.12 eV, against a bar of 0.35 and 1.07 for predicting no change, mostly through three doubtful measurements among nine"}}, "caution": "Some of these results are doubtful; see the notes after them.", "first": {"name": "InSe", "formula": "InSe", "structure_type": "like GaSe, with pairs of bonded cations", "edges_against_the_facing_vacuum_eV": {"r2SCAN": {"valence": -6.247, "conduction": -4.191}, "HSE06": {"valence": -6.51, "conduction": -4.098}, "HSE06_with_spin_orbit_shift": {"valence": -6.481, "conduction": -4.092}}, "edges_in_this_cell's_zone": ["0.26 Å⁻¹ from Γ", "Γ"], "gap_eV": 2.388, "least_direct_gap_eV": 2.426, "vacuum_rise_from_far_to_facing_side_eV": 0.0, "before_relaxing": {"symbols": ["Se", "In", "In", "Se"], "cell": [[4.0348, 0.0, 0.0], [-2.0174, 3.494239, 0.0], [0.0, 0.0, 19.238218]], "positions": [[0.0, 2.329493, 7.0], [0.0, 0.0, 8.199109], [0.0, 0.0, 11.039109], [0.0, 2.329493, 12.238218]]}, "relaxed": {"symbols": ["Se", "In", "In", "Se"], "cell": [[4.011502, 0.0, 0.0], [-2.005751, 3.474063, 0.0], [0.0, 0.0, 19.338105]], "positions": [[-0.0, 2.316042, 7.0], [-0.0, 0.0, 8.276036], [-0.0, 0.0, 11.062069], [-0.0, 2.316042, 12.338105]]}}, "second": {"name": "GaS", "formula": "GaS", "structure_type": "like GaSe, with pairs of bonded cations", "edges_against_the_facing_vacuum_eV": {"r2SCAN": {"valence": -6.477, "conduction": -3.628}, "HSE06": {"valence": -6.811, "conduction": -3.51}, "HSE06_with_spin_orbit_shift": {"valence": -6.807, "conduction": -3.509}}, "edges_in_this_cell's_zone": ["0.34 Å⁻¹ from Γ", "M"], "gap_eV": 3.297, "least_direct_gap_eV": 3.82, "vacuum_rise_from_far_to_facing_side_eV": 0.0, "before_relaxing": {"symbols": ["S", "Ga", "Ga", "S"], "cell": [[3.4958, 0.0, 0.0], [-1.7479, 3.027452, 0.0], [0.0, 0.0, 18.517846]], "positions": [[0.0, 2.018301, 7.0], [0.0, 0.0, 8.038923], [0.0, 0.0, 10.478923], [0.0, 2.018301, 11.517846]]}, "relaxed": {"symbols": ["S", "Ga", "Ga", "S"], "cell": [[3.574396, 0.0, 0.0], [-1.787198, 3.095518, 0.0], [0.0, 0.0, 18.595889]], "positions": [[-0.0, 2.063679, 7.0], [-0.0, 0.0, 8.078039], [-0.0, 0.0, 10.51785], [-0.0, 2.063679, 11.595889]]}}, "alignment": "type I, with both carriers lowest in InSe", "barriers_from_first_into_second_eV": {"electron": 0.527, "hole": 0.383}, "stack": {"principal_strains": [[0.0145, 0.0145], [-0.0139, -0.0139]], "spacing_A": 3.472, "rigid_binding_meV_per_A2": 11.85, "rise_of_second_sheet_by_the_dipole_eV": -0.056, "before_relaxing": {"symbols": ["Se", "In", "In", "Se", "Se", "In", "In", "Se", "Se", "In", "In", "Se", "S", "Ga", "Ga", "S", "S", "Ga", "Ga", "S", "S", "Ga", "Ga", "S", "S", "Ga", "Ga", "S"], "cell": [[7.049173, 0.0, 0.0], [-3.524587, 6.104763, 0.0], [0.0, 0.0, 27.272994]], "positions": [[2.349724, 4.069842, 7.0], [-0.0, 4.069842, 8.276036], [-0.0, 4.069842, 11.062069], [2.349724, 4.069842, 12.338105], [2.349724, 0.0, 7.0], [0.0, 0.0, 8.276036], [0.0, 0.0, 11.062069], [2.349724, 0.0, 12.338105], [-1.174862, 2.034921, 7.0], [3.524587, 2.034921, 8.276036], [3.524587, 2.034921, 11.062069], [-1.174862, 2.034921, 12.338105], [0.31, 2.204921, 20.272994], [-1.452293, 3.222381, 19.194955], [-1.452293, 3.222381, 16.755144], [0.31, 2.204921, 15.677105], [3.834587, 2.204921, 20.272994], [2.072293, 3.222381, 19.194955], [2.072293, 3.222381, 16.755144], [3.834587, 2.204921, 15.677105], [-1.452293, 5.257302, 20.272994], [0.31, 0.17, 19.194955], [0.31, 0.17, 16.755144], [-1.452293, 5.257302, 15.677105], [2.072293, 5.257302, 20.272994], [3.834587, 0.17, 19.194955], [3.834587, 0.17, 16.755144], [2.072293, 5.257302, 15.677105]]}, "relaxed": {"symbols": ["Se", "In", "In", "Se", "Se", "In", "In", "Se", "Se", "In", "In", "Se", "S", "Ga", "Ga", "S", "S", "Ga", "Ga", "S", "S", "Ga", "Ga", "S", "S", "Ga", "Ga", "S"], "cell": [[7.049173, 0.0, 0.0], [-3.524587, 6.104763, 0.0], [0.0, 0.0, 27.399969]], "positions": [[2.349571, 4.069146, 7.000419], [1.1e-05, 4.067921, 8.247348], [0.000431, 4.066996, 11.048985], [2.352406, 4.061343, 12.29579], [2.34912, -0.001969, 7.000799], [-0.000331, -0.001171, 8.247524], [-0.00103, -0.000524, 11.046993], [2.353009, 0.006955, 12.289197], [-1.173797, 2.033225, 7.0], [3.52515, 2.033117, 8.248056], [3.525886, 2.034498, 11.043865], [-1.180102, 2.032839, 12.300094], [0.310402, 2.20644, 20.399238], [-1.452841, 3.222805, 19.299939], [-1.452497, 3.217293, 16.865982], [0.315953, 2.205381, 15.764047], [3.833841, 2.206153, 20.399969], [2.072532, 3.225327, 19.299381], [2.074384, 3.223762, 16.863746], [3.833063, 2.204858, 15.757673], [-1.452691, 5.25769, 20.398], [0.309454, 0.173176, 19.30045], [0.309523, 0.172554, 16.868005], [-1.453984, 5.249574, 15.776834], [2.071609, 5.259036, 20.398628], [3.833638, 0.173422, 19.300145], [3.833804, 0.173467, 16.866399], [2.070181, 5.264153, 15.769284]]}}, "notes_on_the_results": {"warnings": ["One barrier is too near zero for this method to settle the type of alignment."]}, "run_times": ["r²SCAN+rVV10 relaxation of a free sheet in VASP, on 8×8 k-points (4 atoms): 367 s on 16 vCPUs (AMD EPYC).", "r²SCAN and HSE06 bands of a free sheet in VASP, on 12×12 k-points (4 atoms): 353 s on 16 vCPUs (AMD EPYC).", "r²SCAN bands of a free sheet with spin–orbit coupling in VASP, on 24×24 k-points (4 atoms): 667 s on 16 vCPUs (AMD EPYC).", "r²SCAN+rVV10 relaxation of a free sheet in VASP, on 9×9 k-points (4 atoms): 364 s on 16 vCPUs (AMD EPYC).", "r²SCAN and HSE06 bands of a free sheet in VASP, on 18×18 k-points (4 atoms): 616 s on 16 vCPUs (AMD EPYC).", "r²SCAN bands of a free sheet with spin–orbit coupling in VASP, on 36×36 k-points (4 atoms): 1,015 s on 16 vCPUs (AMD EPYC).", "r²SCAN+rVV10 search for the stack's spacing in VASP, on 3×3 k-points (28 atoms): 1,390 s on 16 vCPUs (AMD EPYC).", "r²SCAN+rVV10 relaxation of the stack in VASP, on 3×3 k-points (28 atoms): 1,109 s on 16 vCPUs (AMD EPYC).", "r²SCAN+rVV10 energy and dipole of the stack in VASP, on 3×3 k-points (28 atoms): 410 s on 16 vCPUs (Intel Xeon).", "r²SCAN+rVV10 energy and dipole of the stack's lower sheet in VASP, on 3×3 k-points (12 atoms): 220 s on 16 vCPUs (AMD EPYC).", "r²SCAN+rVV10 energy and dipole of the stack's upper sheet in VASP, on 3×3 k-points (16 atoms): 202 s on 16 vCPUs (AMD EPYC)."]}